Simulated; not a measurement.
{"formula": "Ti12ZnIn3", "space_group": "P4/mmm", "property": "orbital make-up of the electronic states", "method": {"name": "r²SCAN, with Löwdin's projections of the states", "program": "our DFT code", "known_error": "In our tests on 61 crystals, our DFT code and VASP agreed within 0.05 eV on a centre and 1 point on a share nine times in ten, but another choice of orbitals often changes a share by 10 to 60% of itself, and typically moves a centre by 0.1 eV, or by 0.3 for an early metal's d and 0.7 for a metal's p."}, "notes": ["Our DFT code projects the states on free atoms' orbitals, made orthogonal by Löwdin's method, and our own script averages over energy, so counts and shares are approximate.", "A shell's centre is the mean energy of the middle 80% of its filled states, over all its element's atoms, and its marks are the means around their 10% and 90% points. Its count includes its share of the bonds, so a formally empty shell has one too.", "In our tests against measurement (in arXiv:1505.05245 and arXiv:2007.11150), r²SCAN put the d states of Zn and Cd 1.6 to 3.2 eV too high.", "Energies are from the Fermi level, and states are counted down to −17 eV. A shell may have gaps between its marks, so its centre is a mean and needn't be a level. Weight in a distant band can pull a mark far out, and the centre too.", "Densities of states are of both spins, and are converged to about 5%, except beside narrow peaks and in dips. Those at the Fermi level are averaged over about 0.1 eV, so beside a steep edge they take in its tail.", "The rest of the states lies in shells that aren't named, such as most elements' outer s, or in no orbital, as between the atoms. Most metals' empty p shells aren't projected on, so their neighbours' counts and shares take in part of that weight.", "These states are calculated without spin–orbit coupling, which would split In 5p.", "The remaining notes are on the crystal's structure and ground state.", "r²SCAN can give a metal moments that are too large, or that the real one lacks, and can choose the wrong order."], "structure": {"cell": {"a": 4.182, "c": 16.628}, "sites": [["Ti", "1a", 0, 0, 0], ["Ti", "1b", 0, 0, 0.5], ["Ti", "2g", 0, 0, 0.2433], ["Ti", "4i", 0, 0.5, 0.1163], ["Ti", "4i", 0, 0.5, 0.3719], ["Zn", "1c", 0.5, 0.5, 0], ["In", "1d", 0.5, 0.5, 0.5], ["In", "2h", 0.5, 0.5, 0.2445]], "relaxed_in": "r²SCAN", "starting_structure": "a calculated one from the Alexandria database"}, "values": {"filled_shells": {"Ti 3d": {"electrons_per_atom": 2.9, "centre_eV": -1.45, "lower_mark_eV": -3.2, "upper_mark_eV": -0.4}, "Zn 3d": {"electrons_per_atom": 9.9, "centre_eV": -6.97, "lower_mark_eV": -7.1, "upper_mark_eV": -6.9}, "In 5s": {"electrons_per_atom": 1.2, "centre_eV": -6.4, "lower_mark_eV": -7.6, "upper_mark_eV": -3.8}, "In 5p": {"electrons_per_atom": 2.9, "centre_eV": -2.45, "lower_mark_eV": -4.6, "upper_mark_eV": -1.0}}, "states_at_the_fermi_level_per_eV_per_atom": 0.62, "mean_states_per_eV_per_atom_in_ranges_from_the_fermi_level": {"−1.5 to 0 eV": 0.98, "−0.3 to 0 eV": 0.55, "0 to 0.3 eV": 0.69, "0 to 1.5 eV": 1.13}, "shares_at_the_fermi_level_percent": {"Ti 3d": 85, "In 5p": 6, "the rest": 8}, "states_at_the_fermi_level_per_eV_per_atom_of_its_element": {"Ti 3d": 0.7, "Zn 3d": 0.02, "In 5s": 0.016, "In 5p": 0.19}}, "ground_state": {"method": "r²SCAN", "program": "our DFT code", "energy_above_hull_meV_per_atom": 14, "magnetic_order": "ferromagnetic"}, "notes_on_the_results": {"notes": ["Within 1.5 eV of the Fermi level the density of states, per eV and atom and averaged over about 0.1 eV, is highest (1.83) at the upper end of that range. Within 1.5 eV of the Fermi level it is lowest (0.54) at −0.20 eV."]}, "run_times": {"this_property": ["Our DFT code, r²SCAN single point with density of states (16 atoms, 243 k-points, 1,024-point k-mesh for the density of states, spin-polarised): 5.2 min on 16 vCPUs (AMD EPYC).", "Our DFT code, r²SCAN single point with density of states (16 atoms, 676 k-points, 1,024-point k-mesh for the density of states, spin-polarised): 6.3 min on 32 vCPUs (Intel Xeon).", "Our DFT code, r²SCAN single point with density of states, with its SCF unconverged (16 atoms, 676 k-points, 1,024-point k-mesh for the density of states, spin-polarised): 4.7 min on 16 vCPUs (AMD EPYC).", "Together these used 6.0 vCPU-hours."]}}